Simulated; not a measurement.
{"formula": "BaNb2V2O11", "space_group": "R-3m", "property": "vacancy", "of": {"defect": "V vacancy", "charge": 0}, "method": {"name": "r²SCAN supercell, relaxed in a fixed cell", "program": "dft", "known_error": "In 25 pure metals the vacancy's energy was 0.3 eV from the measured one on average and up to 1.1 eV off, and five vacancies other than O's in compounds with a gap were 0.2 to 1.1 eV too low; no alloy or metallic compound was checked, and of magnetic compounds only two oxides, whose O vacancies were 0.3 and 0.9 eV too high."}, "notes": ["It is in a supercell of 64 atoms that repeats every 11.1 Å.", "In the compound the chemical potential of V is at most its element's, and wherever it is lower, the vacancy costs less by as much.", "Only the neutral defect was calculated, though in a crystal with a gap a charged one may cost less.", "The remaining notes are on the crystal's structure and ground state.", "In our tests on thirteen oxides of pentavalent V, the gap in r²SCAN was from 13% narrower than the measured one to 30% wider, and more often wider."], "values": {"formation_energy_with_its_atom_put_in_its_element_eV": 12.52, "the_same_with_no_atom_moved_eV": 16.94, "element_as": "bcc V (space group Im-3m)", "change_of_net_moment_muB": 1.0}, "structure": {"cell": {"a": 5.556, "c": 28.258}, "sites": [["Ba", "3a", 0, 0, 0], ["Nb", "6c", 0, 0, 0.1306], ["V", "6c", 0, 0, 0.3982], ["O", "6c", 0, 0, 0.3402], ["O", "9d", 0.5, 0, 0.5], ["O", "18h", 0.1616, 0.8384, 0.0831]], "relaxed_in": "r²SCAN", "starting_structure": "a calculated one from the Materials Project"}, "ground_state": {"method": "r²SCAN", "program": "dft", "energy_above_hull_meV_per_atom": 0, "magnetic_order": "none"}, "notes_on_the_results": {"notes": ["Relaxing moves the nearest atoms: 4 O by between 0.85 Å inwards and 0.22 Å outwards. That counts only the distance from the site, and the whole move is up to 2.42 Å. The distances that shorten by 0.4 Å or more, to under 3.6 Å, are 1 O–O from 2.72 to 1.20 Å, 1 Ba–O from 3.21 to 2.80 Å, 2 Nb–O from 4.75 to 3.34 Å, 2 O–O from 2.72 to 1.96 Å, 1 Nb–O from 4.75 to 3.49 Å, 2 O–O from 5.30 to 3.17 Å and 4 more, which may include new bonds.", "The crystal's gap in r²SCAN is 2.62 eV, and the vacancy leaves 1.0 empty states in it, about 1.4 eV above the valence band, and 2.0 empty states in it, about 1.8 eV above the valence band. Its filled levels lie up to about 0.2 eV above the valence band.", "The vacancy is set against the supercell relaxed without it, which lies 0.06 eV under the undistorted crystal. One Nb lies 7.5 Å away, about as far as the supercell reaches, yet its bond to one O, which is 5.6 Å from the defect, goes from 1.91 to 2.05 Å. So the distortion may be that of the defect and its copies together, and a lone one's may differ. A learned potential (PET-OMat) finds the crystal itself ready to distort, as DFT does, so DFT started from the undistorted crystal. There was no general search for other minima, and one may be lower. Three further starting structures for DFT had a new bond or two between the vacancy's anions. One of those gave the lowest form. Its lead over the other forms may include the crystal's own gain. Also relaxed: the same site from a starting structure with bonded anions, 0.48 eV higher (its largest move is O's 0.85 Å, its shortest new contact is O–O at 1.21 Å and its highest filled level lies about 0.9 eV above the valence band); the same site from a starting structure with bonded anions, 0.89 eV higher (its largest move is O's 1.70 Å, its shortest new contact is O–O at 1.30 Å and its highest filled level lies about 1.7 eV above the valence band); the same site from the undistorted crystal, 1.85 eV higher (its largest move is O's 1.93 Å, its shortest new contact is O–O at 1.62 Å and its highest filled level lies about 0.4 eV above the valence band)."]}, "run_times": {"this_property": ["The learned potential PET-OMat, relaxations of a supercell with a vacancy (63 atoms, 1 defect position): 2.5 min on 16 vCPUs (AMD EPYC).", "r²SCAN relaxation in a fixed cell, 9 runs (9 k-points): from 38 s (63 atoms, spin-polarised, 6 steps) to 2.1 min (63 atoms, spin-polarised, 14 steps) on 16 vCPUs (AMD EPYC), summing to 11 min.", "r²SCAN single point, 11 runs: from 25 s to 83 s (both of those: 63 atoms, 9 k-points, spin-polarised) on 16 vCPUs (AMD EPYC), summing to 7.6 min.", "r²SCAN single point, 2 runs (16 atoms): 5 s (36 k-points) and 9 s (64 k-points) on 4 vCPUs (AMD EPYC).", "Together these used 5.7 vCPU-hours.", "Its runs, timed or not, include those on the perfect crystal, but not any shared ones behind its element's energy."]}}